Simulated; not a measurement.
{"formula": "Ag3ZnGa2", "space_group": "Pmmn", "property": "relaxed structure and formation energy", "method": {"name": "r²SCAN", "program": "dft", "known_error": "On alloys and other crystals with few anions or none in our tests, it missed measured formation enthalpies by 0.05 eV per atom and volumes by 1.5% on average. Its competing phases and elements may have used any of our builds. Put on one zero, their energies agreed within 0.13 meV per atom in nine of ten, but about one magnetic run in fifty ended in another state."}, "notes": ["A learned potential took the relaxation's first steps, and DFT finished it. No distortion of lower symmetry was looked for, except any that an order of spins or orbitals brings, so the crystal may be unstable against one.", "The hull is built from a list of measured and predicted phases of these elements, in the same method. Most of those were relaxed by a learned potential and then loosely by DFT, which in a few left the potential's cell as it was.", "In our tests the cohesive energies of 22 transition metals missed by 0.4 eV per atom on average, and a compound carries its elements' errors in proportion.", "The states at the Fermi level are averaged over about 0.1 eV.", "A label such as Ag1 counts that element's sites, in the structure's order.", "The formation energy is relative to fcc Ag, hcp Zn and α-Ga.", "Our list of phases has no other structure of this formula, so none was compared."], "structure": {"origin_choice": 2, "cell": {"a": 4.773, "b": 8.717, "c": 4.763}, "sites": [["Ag", "2a", 0.25, 0.25, 0.1027], ["Ag", "4e", 0.25, 0.5855, 0.0958], ["Zn", "2b", 0.25, 0.75, 0.5943], ["Ga", "4e", 0.25, 0.0825, 0.5933]], "relaxed_in": "r²SCAN", "before_relaxation": {"source": "a calculated one from the Alexandria database", "space_group": "Pmmn", "origin_choice": 2, "cell": {"a": 4.852, "b": 8.773, "c": 4.844}, "sites": [["Ag", "2a", 0.25, 0.25, 0.1033], ["Ag", "4e", 0.25, 0.5846, 0.0988], ["Zn", "2b", 0.25, 0.75, 0.598], ["Ga", "4e", 0.25, 0.0835, 0.5957]]}}, "values": {"formation_energy_eV_per_atom": 0.009, "energy_above_hull_meV_per_atom": 39, "cohesive_energy_eV_per_atom": 2.62, "band_gap_eV": 0.0, "states_at_fermi_level_per_eV_per_atom": 0.27, "unenhanced_sommerfeld_coefficient_mJ_per_K2_per_mol_of_atoms": 0.63, "density_g_per_cm3": 8.85, "volume_Å3_per_atom": 16.52, "magnetic_order": "none", "dimensions_of_bonding": 3, "is_polar": false, "nearest_neighbours_Å": {"Ag–Ga": 2.76, "Ag–Zn": 2.77}, "neighbours": {"Ag1": "4 Ga (2 at 2.76 and 2 at 2.83 Å), 2 Zn at 2.79 Å and 6 Ag (2 at 2.92 and 4 at 2.94 Å) [anticuboctahedron]", "Ag2": "2 Zn at 2.77 and 2.79 Å, 4 Ga (1 at 2.79 and 3 at 2.81 Å) and 6 Ag at 2.87 to 2.96 Å [anticuboctahedron]", "Zn": "6 Ag (2 at 2.77 and 4 at 2.79 Å) and 6 Ga (2 at 2.90 and 4 at 2.94 Å) [anticuboctahedron]", "Ga": "6 Ag at 2.76 to 2.83 Å, 3 Zn (1 at 2.90 and 2 at 2.94 Å) and 3 Ga at 2.92 Å [anticuboctahedron]"}, "lowest_mixture_of_other_formulas": [{"formula": "Ag4ZnGa", "space_group": "Pnma", "share_of_atoms": 0.682, "formation_energy_eV_per_atom": -0.036, "structure_is_from": "Alexandria"}, {"formula": "Ga", "share_of_atoms": 0.22}, {"formula": "Ag6Zn7", "space_group": "R-3m", "share_of_atoms": 0.099, "formation_energy_eV_per_atom": -0.052, "structure_is_from": "Alexandria"}], "energy_above_that_mixture_meV_per_atom": 39}, "notes_on_the_results": {"notes": ["The relaxed crystal is itself among the listed phases, one from Alexandria.", "No lower state came from starting with parallel spins."]}, "run_times": {"relaxation_and_ground_state": ["The learned potential PET-MAD, first guess at the structure, which DFT may not use (12 atoms): 11 s on 4 vCPUs (Intel Xeon).", "r²SCAN single point, 5 runs (12 atoms): from 13 s (180 k-points, light settings) to 28 s (448 k-points) on 4 vCPUs (AMD EPYC), summing to 1.7 min.", "r²SCAN relaxation, 2 runs (12 atoms): 13 s (192 k-points, 5 steps) and 26 s (448 k-points, 6 steps) on 16 vCPUs (AMD EPYC).", "r²SCAN single point with band energies (12 atoms, 216 k-points, bands at 203 k-points): 19 s on 16 vCPUs (AMD EPYC).", "Together these used 23 vCPU-minutes."]}}